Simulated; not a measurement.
{"material": "amorphous Al₃₈B₃₇Si₂₅ oxide", "nominal_atomic_percent": {"Al": 14.48, "B": 14.1, "O": 61.9, "Si": 9.52}, "how_its_cells_were_made": "The learned potential PET-MAD-S 1.6 cooled 6 melts of about 98 atoms (starting temperature 4200 to 4500 K) at 110 to 120 K/ps, with its pressure corrected to DFT's, to 45% of their starting temperature, and then to 300 K in a few ps. VASP, in r²SCAN+rVV10 without spin, then relaxed each glass's atoms and volume at 0 K. Springs kept the hot anions from pairing. So fast a quench leaves more disorder than a real glass has, and the composition may really crystallise or unmix.", "caution": "Some of these results are doubtful; see the notes after them.", "cells": 6, "density": {"method": "The volume that VASP's r²SCAN+rVV10 gave after the learned potential's quench.", "known_error": "It was 4% from the measured density (root mean square) in 45 oxide glasses and dense films.", "g_per_cm3": 2.39}, "thermal_conductivity": {"method": "Calculated by the harmonic theory of Allen and Feldman, in r²SCAN+rVV10 without spin, by our plane-wave PAW DFT code. That relaxed each cell's atoms again at its volume, to 0.003 eV/Å, and found its force constants by perturbation theory, at 500 eV and Γ. They were interpolated to 4×4×4 wavevectors, with the long-ranged forces of the Born charges. A mode's diffusivity sums its couplings to the others by the heat flux, and we gave that sum's delta function a Gaussian's standard deviation of 1.7 meV, which is four spacings of the lower half of the modes. The modes have Bose–Einstein statistics, and the structure is frozen at every temperature. Anharmonicity, the long free paths of sound waves, any electrons' heat and a film's interfaces are left out.", "known_error": "It usually reads low, and it failed its check on films. For about 55 bulk oxide glasses at room temperature, it gave a median 0.8 of the measured value, and 0.65 to 1.1 for eight in ten. About a quarter of those were measured as diffusivities, which we multiplied by our own heat capacities. For 19 oxide and nitride films the median was 0.8 too, but that range was 0.5 to 1.6, and it predicted the changes between one laboratory's films no better than assuming none. In–Zn and In–Ga–Zn oxides read 0.45 to 0.75, and no oxide of Hf or Zr could be checked. Other temperatures are nearly unchecked, and the cold values can be much lower still, as Si₃N₄'s was at 100 K.", "numerical_tests": "In tests on three to fourteen oxide cells each, other k-points, a higher cutoff or HSE06 moved the value at 300 K by under 2%. Twice the atoms moved Al₂O₃'s by 2%, and SiO₂'s by −1 ± 8%. VASP's force constants, with our own sum, agreed within 3% in two cells.", "cautions": ["Some of these results are doubtful; see the notes after them."], "at_300_k_w_per_m_k": 0.835, "its_standard_error_over_the_cells": 0.02, "by_cell_at_300_k_w_per_m_k": {"1": 0.801, "2": 0.851, "3": 0.897, "4": 0.776, "5": 0.845, "6": 0.839}, "thermal_diffusivity_at_300_k_mm2_per_s": 0.433, "by_temperature_w_per_m_k": {"100 K": 0.4, "150 K": 0.564, "200 K": 0.682, "250 K": 0.769, "300 K": 0.835, "400 K": 0.925, "500 K": 0.981, "600 K": 1.02}, "notes_on_the_results": {"cautions": ["In cell 6, some interpolated modes away from Γ are imaginary, and are left out."]}}, "minimum_thermal_conductivity": {"method": "Cahill and Pohl's formula, for comparison, with the speeds of sound from Voigt's averages of VASP's r²SCAN+rVV10 elastic constants. For those a learned potential proposed how the ions follow a strain.", "known_error": "For about 75 oxides and nitrides, the value at 300 K was a median 1.0 times the measured one, and 0.7 to 1.6 for eight in ten. Such cells' Young's moduli average about a fifth under the measured ones, so the speeds are probably a tenth low.", "longitudinal_and_transverse_speeds_km_per_s": [5.58, 3.32], "at_300_k_w_per_m_k": 1.1, "at_high_temperature_w_per_m_k": 1.3}, "thermodynamics": {"method": "Our harmonic sums over the same r²SCAN+rVV10 modes of our DFT code, at constant volume.", "known_error": "They weren't checked against measurements. They leave out anharmonicity, expansion, the glass transition and the configurational entropy.", "heat_capacity_j_per_g_k": {"100 K": 0.282, "150 K": 0.444, "200 K": 0.586, "250 K": 0.706, "300 K": 0.807, "400 K": 0.961, "500 K": 1.07, "600 K": 1.14}, "vibrational_entropy_at_300_k_j_per_k_and_mole_of_atoms": 13.6, "zero_point_energy_mev_per_atom": 108.0}, "vibrations": {"method": "Our sums over the same harmonic r²SCAN+rVV10 modes and Allen–Feldman diffusivities of our DFT code, with the cells pooled. A participation ratio is 1 where all atoms share a mode's energy equally.", "known_error": "They weren't checked against measurements. In four cells of various glasses, VASP's wavenumbers agreed within about 5 cm⁻¹ (root mean square). So small a cell describes the lowest band poorly, and overstates a localised mode's participation ratio.", "columns": ["per cent of the modes", "their mean diffusivity in mm²/s", "per cent of the conductivity at 300 K", "their mean participation ratio at Γ", "per cent of the infrared intensity at Γ, by the Born charges of every cell"], "by_wavenumber_per_cm": {"0 to 100": [5.3, 0.809, 16.8, 0.4, 0.2], "100 to 200": [11.9, 0.591, 26.5, 0.43, 0.8], "200 to 300": [12.0, 0.492, 20.8, 0.43, 2.1], "300 to 400": [11.0, 0.394, 13.7, 0.42, 4.3], "400 to 500": [9.5, 0.331, 8.6, 0.4, 5.7], "500 to 600": [7.5, 0.265, 4.6, 0.36, 5.1], "600 to 700": [9.3, 0.231, 4.0, 0.3, 8.5], "700 to 800": [7.4, 0.232, 2.6, 0.29, 8.1], "800 to 900": [5.0, 0.154, 0.9, 0.19, 6.8], "900 to 1000": [4.0, 0.104, 0.4, 0.12, 6.5], "1000 to 1100": [5.1, 0.118, 0.4, 0.12, 11.3], "1100 to 1200": [3.6, 0.174, 0.3, 0.11, 10.5], "1200 to 1300": [2.8, 0.148, 0.2, 0.09, 7.4], "1300 to 1400": [1.5, 0.076, 0.0, 0.06, 4.9], "1400 to 1500": [2.1, 0.144, 0.1, 0.05, 9.1], "1500 to 1600": [1.8, 0.187, 0.0, 0.05, 7.8], "1600 to 1700": [0.2, 0.044, 0.0, 0.03, 0.4], "2000 to 2100": [0.1, 0.014, 0.0, 0.02, 0.6]}}, "dielectric_response": {"method": "Perturbation theory in r²SCAN+rVV10 by our DFT code, on a shifted 2×2×2 mesh, with the ions' part from the harmonic modes at Γ. One soft mode can dominate that part in a cell, so these are medians over every cell.", "known_error": "These weren't themselves checked against measurements. In 356 oxide cells both constants were a median 2% above those of a method in VASP, whose static constant erred by about 25% against measured oxides. That one was 1.6 to 1.8 times too high for five of nine films with much La or Zr, and only 0.4 to 0.6 of the four highest measured constants, those of Nb₂O₅, SrTa₂O₆, LaLuO₃ and a bismuth borate.", "electronic_dielectric_constant": 2.36, "static_dielectric_constant": 5.42, "mean_born_charges_e": {"Al": 2.75, "B": 2.19, "O": -1.63, "Si": 3.14}}, "notes_on_the_results": {"caution": ["In these cells, as last relaxed in r²SCAN+rVV10 by our DFT code, boron has only two neighbours within 2 Å at 2 of 83 sites. The learned potential's fast quench often leaves such atoms, which a real glass needn't have. In r²SCAN+rVV10, cells with them typically have a harmonic mode at 1,800 to 2,100 cm⁻¹, which cells without them lack."]}, "run_times": ["r²SCAN+rVV10 relaxation, perturbation theory with a field and Allen–Feldman sums in our DFT code, 6 runs (97 to 100 atoms): 290 to 380 s each on 16 vCPUs (AMD EPYC)."]}